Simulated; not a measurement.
{"formula": "Cs", "space_group": "Fm-3m", "property": "relaxed structure and ground state", "method": {"name": "vdW-DF3-opt2", "program": "VASP 6.6.1", "in_general": "The crystal is relaxed with density functional theory in VASP, a plane-wave PAW code, using vdW-DF3-opt2, a nonlocal van der Waals functional, with spin. DFT starts from a learned potential's guess (PET-MAD or PET-OMat) where that lies near the starting structure, and from the starting structure too where the guess goes far. A few collinear magnetic orders are tried wherever a moment survives, and the relaxation keeps the starting symmetry unless such an order lowers it. All this is at 0 K, for perfectly ordered crystals, without zero-point energy, spin–orbit coupling or a Hubbard U. VASP gives the energies, forces and stresses, and our own optimiser moves the atoms and the cell, with the stress corrected for the finite cutoff."}, "structure": {"cell": {"a": 7.498}, "sites": [["Cs", "4a", 0, 0, 0]], "relaxed_in": "vdW-DF3-opt2", "starting_structure": "a calculated one from the Materials Project", "before_relaxation": {"space_group": "Fm-3m", "cell": {"a": 7.897}, "sites": [["Cs", "4a", 0, 0, 0]]}}, "values": {"volume_Å3_per_atom": 105.38, "density_g_per_cm3": 2.09, "formation_energy_eV_per_atom": 0.002, "band_gap_eV": 0.0, "magnetic_order": "none"}, "notes_on_the_results": {"notes": ["Relaxed Cs: space group Fm-3m, 1 atom in the primitive cell, 105.38 Å³ per atom, 2.09 g/cm³", "Neighbours: Cs has 12 Cs at 5.30 Å [cuboctahedron].", "Formation energy: 0.002 eV per atom, from bcc Cs (space group Im-3m).", "Magnetism: no moments survive from a start with parallel spins.", "Band gap (vdW-DF3-opt2): none, so it is a metal. The density of states at the Fermi level, averaged over about 0.1 eV, is 1.30 per eV per atom."]}, "run_times": {"this_calculation": ["VASP, vdW-DF3-opt2 single point (1 atom, 4×4×4 k-mesh, spin-polarised, light settings): 16 s on 16 vCPUs (AMD EPYC).", "The learned potential PET-OMat, finite-difference Hessian to precondition DFT's relaxation, 2 runs (1 atom): 8 to 10 s each on 4 vCPUs (AMD EPYC).", "VASP, vdW-DF3-opt2 relaxation, 2 runs (1 atom): 50 s (1,024 k-points, 3 steps) and 58 s (432 k-points, 4 steps) on 16 vCPUs (Intel Xeon).", "VASP, vdW-DF3-opt2 single point with band energies (1 atom, 432 k-points, bands at 45 k-points): 24 s on 16 vCPUs (AMD EPYC).", "Together these used 41 vCPU-minutes."]}}